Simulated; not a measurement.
{"formula": "Fe4ZnAl", "space_group": "Cmcm", "property": "plasma frequency and Fermi velocity", "method": {"name": "r²SCAN", "program": "The DFT code and BoltzTraP2 26.3.1", "known_error": "In our tests on 28 metals, its plasma frequencies missed the measured ones by 13% in the median and were mostly too high, most of all in the magnets Fe and FeSn, at 1.7 and 2.6 times the measured."}, "notes": ["BoltzTraP2 interpolated the bands from 1632 irreducible k-points. The sums over the Fermi surface are at 300 K, without spin–orbit coupling. The plasma frequency is Drude's, unscreened. All electrons are taken to have one mean free path λ, which isn't calculated. Correlations that make electrons heavier are left out.", "These are the figures of the magnetic order that is given, and can change much with that order.", "The remaining notes are on the crystal's structure and ground state.", "r²SCAN puts the magnetic metals Cr, Fe and Co too low in energy beside many of their compounds, so one that has been made can seem unstable, most of all where that element is among its competing phases.", "r²SCAN can give a metal moments that are too large, or that the real one lacks, and can choose the wrong order."], "structure": {"cell": {"a": 4.109, "b": 12.249, "c": 5.879}, "sites": [["Fe", "4c", 0, 0.174, 0.25], ["Fe", "4c", 0, 0.5014, 0.25], ["Fe", "8f", 0, 0.3397, -0.0001], ["Zn", "4a", 0, 0, 0], ["Al", "4c", 0, 0.825, 0.25]], "relaxed_in": "r²SCAN", "starting_structure": "a calculated one from the Alexandria database"}, "values": {"plasma_frequency_eV": 5.77, "rms_fermi_velocity_1e5_m_per_s": 6.12, "resistivity_times_mean_free_path_1e-16_ohm_m2": 10.8, "lowest_plasma_frequency_eV": 5.47, "highest_plasma_frequency_eV": 6.1, "resistivity_times_mean_free_path_along_best_axis_1e-16_ohm_m2": 8.33, "resistivity_times_mean_free_path_along_worst_axis_1e-16_ohm_m2": 13.1, "spin_polarisation_of_current_percent": 72}, "ground_state": {"method": "r²SCAN", "program": "dft", "energy_above_hull_meV_per_atom": 36, "magnetic_order": "ferromagnetic"}, "notes_on_the_results": {"notes": ["The plasma frequency is 6.10 eV along c, 5.72 along a and 5.47 along b, with a root mean square of 5.77.", "The resistivity times λ is 8.33 × 10⁻¹⁶ Ω m² along c, 12.1 along a and 13.1 along b, with a harmonic mean of 10.8.", "The mean plasma frequency is 5.36 eV for the majority spin and 2.15 eV for the minority spin, which add in squares. In these sums the two spins have 0.17 and 0.25 states per eV and atom, with root-mean-square velocities of 8.96 and 2.95 × 10⁵ m/s. With one relaxation time, the current's spin polarisation is 72%, in favour of the majority spin."]}, "run_times": {"this_property": ["r²SCAN single point with band energies, 11 runs (12 atoms, 576 k-points, spin-polarised): from 25 s (bands at 99 k-points) to 46 s (bands at 320 k-points) on 16 vCPUs (AMD EPYC), summing to 6.5 min.", "BoltzTraP2, band interpolation and Boltzmann transport, 4 runs (12 atoms, 13 bands): from 17 s (99 irreducible k-points) to 37 s (1,632 irreducible k-points) on 4 vCPUs (AMD EPYC), summing to 1.7 min.", "Together these used 1.9 vCPU-hours."]}}